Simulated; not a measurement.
{"formula": "LiTlMnBr6", "space_group": "P312", "property": "magnetic ground state among collinear orders", "method": {"name": "r²SCAN+U+rVV10 (U = 1.7 eV on Mn)", "program": "dft", "known_error": "On oxides and halides with a U in our tests, it told rightly whether a magnet has a net moment or is an antiferromagnet in 158 of 184, missed measured ordered moments by 0.3 μB on average, and gave an order to 10 of 11 that really have none. Its competing phases and elements may have used any of our builds. Put on one zero, their energies agreed within 0.13 meV per atom in nine of ten, but about one magnetic run in fifty ended in another state."}, "notes": ["The moments are spins alone, and a site's is that within a sphere whose radius is about 0.4 of its atom's shortest bond.", "The values with spin–orbit coupling rest on a further run, with no atom moved and the spins started along c. All the others leave it out.", "In our tests on five chlorides and bromides, the gap in r²SCAN with a U was up to 1.5 eV too narrow."], "caution": "Some of these results are doubtful; see the notes after them.", "values": {"magnetic_order": "antiferromagnetic", "kind_of_order_is_decided_in_this_method": true, "net_moment_μB_per_formula_unit": 0.0, "site_moments_μB": {"Mn": [4.51, -4.51]}, "with_spin_orbit": {"sizes_of_spin_moments_μB": {"Mn": 4.51}}, "without_it_on_the_same_k_points": {"sizes_of_spin_moments_μB": {"Mn": 4.51}}, "list_of_orders": [{"order": "the ground state's order (spins opposed in all of the Mn–Mn pairs at 6.13 Å and 2/3 at 6.72 Å)", "energy_meV_per_magnetic_atom": -9.7}, {"order": "spins opposed in all of the Mn–Mn pairs at 6.13 Å and none at 6.72 Å", "energy_meV_per_magnetic_atom": -9.4}, {"order": "spins opposed in none of the Mn–Mn pairs at 6.13 Å and 2/3 at 6.72 Å", "energy_meV_per_magnetic_atom": -8.0}, {"order": "parallel spins", "energy_meV_per_magnetic_atom": 0}]}, "structure": {"cell": {"a": 6.722, "c": 6.132}, "sites": [["Li", "1a", 0, 0, 0], ["Tl", "1d", "1/3", "2/3", 0.5], ["Mn", "1e", "2/3", "1/3", 0], ["Br", "6l", 0.3337, 0.0127, 0.7517]], "relaxed_in": "r²SCAN+U+rVV10 (U = 1.7 eV on Mn)", "starting_structure": "a calculated one from the Alexandria database"}, "ground_state": {"method": "r²SCAN+U+rVV10", "program": "dft", "energy_above_hull_meV_per_atom": 51}, "notes_on_the_results": {"notes": ["By their coarse meshes of k-points, the list's energies can be several meV off.", "Spins are opposed in all of the Mn–Mn pairs at 6.13 Å and in 2/3 at 6.72 Å. The spins form alternating (101) layers, 4.2 Å apart. With its spins parallel, the net moment is 5.00 μB per formula unit, which counts the spin outside the spheres too.", "This is the lowest state found from eight collinear starts. The list's distances and energies, per Mn, are from rougher runs with fewer k-points, on the structure relaxed from parallel spins. With the full k-points, and relaxed only where that promised a gain, this state lies 9.7 meV per Mn below parallel spins. Relaxing this order promised next to no gain, so its structure is the one to which the parallel start relaxed."]}}